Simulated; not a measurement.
{"material": "amorphous SiO₂/largely crystalline HfO₂ with an oxide layer of 50% Eu and 50% Zr", "family": "dipole layers between amorphous silica and largely crystalline hafnia", "design": {"dopant": "Zr", "codopant": "Eu", "share": 50}, "added_cations_1e14_per_cm2": {"Eu": 3.63, "Zr": 3.63}, "method": "Learned potentials made this structure. NEP89 quenched the two films, and PET-MAD relaxed them, and then, with every mass set to 25 u, melted the middle of the stack at 5000 K, held it at 3200 K for 4.5 ps, cooled it to 1400 K in 9 ps and then to 100 K, and relaxed it. r²SCAN in VASP at 420 eV (PAW, Γ point, dipole correction) then relaxed it for up to 12 steps, towards 0.12 eV/Å. Atoms tagged 0 stayed where the potentials put them, and those tagged 2 moved as one body. A threshold shift is the vacuum step of a blank, which is the same stack with a layer of HfO₂, less this stack's. The learned potential is poor for open 4f shells, so it melted Y in place of Eu, and only the DFT relaxation tells the two apart. There Eu is trivalent, with its 4f electrons held in the core, so their levels are left out of the gap. Our DFT code has no PAW file of Eu, Gd or Yb with 4f in the core, so VASP calculated these cells. The undoped ones are our DFT code's.", "check_against_measurements": "This method missed its check: for six elements, differences between mean shifts were 0.32 V off, where 0.25 was allowed and predicting no change gives 0.44. That supports a large change's direction, and not its size. The other quantities are unchecked. No measured shift was compared for Eu. No measured shift was compared for Zr.", "limits": "There is no silicon channel, gate metal or fixed charge, and the layer was put at the interface by hand. The potentials have no explicit long-range electrostatics. PET-MAD's energies favour large dipoles more than r²SCAN's do, so it probably exaggerates differences between layers. The slab's free faces can set its gap. The melt's height is fixed by an assumed volume for each oxide, which the added thickness mostly repeats.", "note": "This is one small glass. Its step scatters from glass to glass by 0.6 to 1.2 V, depending on the layer, so only the mean of many is a prediction. A state's shares are of its weight inside VASP's PAW spheres, and another division would give other shares.", "zero_of_the_shifts": "The blank only adds HfO₂ to HfO₂, which should shift nothing, yet its vacuum step lies 0.26 ± 0.05 V from that of the stack with no layer, for an unknown cause. So the zero of these shifts is unsure by about that much, and those from the blank were mostly more negative than the measured ones.", "threshold_shift_of_all_cells_V": {"mean": -0.274, "standard_error": 0.07, "cells": 127, "mean_from_the_stack_with_no_layer": -0.013}, "r2SCAN": {"vacuum_step_hafnia_less_silica_eV": -2.182, "slab_gap_eV": 3.438, "highest_filled_state_shares": {"Si": 0.01, "O": 0.98, "Hf": 0.0, "Zr": 0.0, "Eu": 0.0}, "lowest_empty_state_shares": {"Si": 0.0, "O": 0.1, "Hf": 0.12, "Zr": 0.76, "Eu": 0.02}, "threshold_shift_V": 0.09, "largest_force_left_eV_per_angstrom": 0.157, "dopants": {"Eu": {"effective_coordination_number": 5.61, "oxygen_bond_angstrom": 2.325, "share_of_its_oxygens_on_Si": 0.4, "share_of_its_oxygens_on_Hf": 0.6}, "Zr": {"effective_coordination_number": 4.99, "oxygen_bond_angstrom": 2.084, "share_of_its_oxygens_on_Si": 0.35, "share_of_its_oxygens_on_Hf": 0.55}}, "Si_O_Si_bridges": 43, "oxygens_on_one_Si": 11, "O_O_bonds": 0}, "structure_from_the_learned_potentials": {"cell_angstrom": [10.5, 10.5, 29.0], "elements": "Si O Si Si Si O O O O Si O O Si O O O O O Si O O Si O O Si Si O Si O Si O O O O Si O O Si O Si O O O Si Si O Si Si Si O Si O O O Si O O O O O O O O Si O O O O O Si O O O Hf Hf Hf Hf Hf Hf O Hf O Hf O O O O O Hf Hf O O O O Hf O O O Hf O O O O O Hf O O O O Hf Hf Hf Hf O O O O O O O O Hf O Hf O O O Hf O O O O Hf O O O O Hf O Hf O O Hf O Zr O O Zr O O O O Eu Zr O O O O Zr O O Eu Eu O Eu O", "tags": "1111011000111011111000110010011000100100011110010011110001100100001101111212212111112121222112222111121212112122121122111121122111221122222212221111111111111111111111", "positions_angstrom": [[0.437, 7.137, 10.996], [9.465, 10.057, 11.975], [9.292, 8.693, 12.816], [2.662, 7.904, 9.238], [8.864, 7.868, 6.287], [7.264, 0.69, 11.725], [4.651, 4.239, 12.883], [5.533, 2.681, 6.624], [7.373, 4.471, 5.984], [2.384, 2.802, 8.84], [5.678, 9.124, 12.502], [9.278, 3.964, 10.22], [5.575, 4.98, 11.766], [10.433, 10.126, 8.515], [3.341, 9.363, 9.237], [8.939, 1.233, 9.794], [9.675, 7.456, 10.071], [3.147, 1.577, 9.571], [8.084, 7.641, 9.434], [9.747, 3.645, 5.335], [7.304, 3.575, 8.428], [9.928, 2.061, 5.715], [7.11, 4.58, 11.928], [1.914, 7.727, 10.662], [4.35, 5.27, 8.744], [6.373, 3.944, 7.134], [5.495, 6.54, 12.456], [0.784, 9.171, 7.503], [3.167, 4.187, 8.625], [0.778, 4.207, 13.825], [0.127, 3.511, 12.438], [6.188, 0.344, 5.605], [8.029, 0.079, 7.451], [1.421, 7.861, 8.188], [0.25, 4.018, 10.834], [2.064, 2.247, 7.376], [4.922, 0.519, 7.958], [7.009, 2.237, 15.847], [10.311, 8.581, 6.366], [8.949, 4.845, 6.117], [3.718, 6.763, 8.823], [0.748, 5.536, 11.028], [0.081, 7.761, 12.479], [8.466, 4.602, 8.963], [4.082, 0.288, 9.302], [1.906, 10.106, 6.819], [2.13, 1.106, 6.243], [8.445, 0.051, 10.793], [5.07, 1.144, 6.458], [5.334, 5.141, 7.475], [5.764, 0.204, 11.976], [7.924, 7.827, 12.553], [8.112, 9.339, 9.827], [7.814, 5.967, 9.392], [7.746, 10.481, 5.845], [3.649, 1.097, 5.659], [9.071, 6.394, 5.612], [5.017, 4.968, 10.235], [7.051, 3.476, 14.77], [9.815, 1.931, 7.344], [0.899, 1.515, 5.244], [5.033, 0.276, 10.578], [9.45, 4.824, 7.674], [9.256, 0.728, 8.283], [8.181, 7.773, 7.772], [7.981, 8.925, 5.405], [2.358, 4.226, 13.977], [7.48, 3.134, 17.187], [8.751, 1.072, 5.128], [6.423, 7.776, 11.892], [6.559, 7.679, 10.32], [1.199, 3.129, 9.906], [2.13, 9.343, 18.698], [7.001, 9.008, 23.443], [6.761, 5.135, 16.234], [8.751, 6.424, 22.344], [5.249, 1.172, 22.342], [3.609, 5.356, 19.647], [5.249, 6.422, 22.345], [3.468, 7.937, 14.008], [6.878, 4.806, 19.768], [8.047, 1.071, 15.474], [8.916, 2.019, 18.433], [2.92, 0.47, 14.712], [1.748, 10.303, 23.813], [0.105, 3.323, 18.3], [0.004, 5.016, 21.865], [1.676, 5.935, 20.105], [0.0, 9.011, 23.444], [1.749, 6.422, 22.349], [10.496, 10.265, 21.86], [1.67, 0.815, 20.29], [8.55, 3.632, 19.723], [3.498, 10.26, 21.858], [0.0, 3.759, 23.446], [7.001, 2.286, 22.054], [1.747, 2.609, 23.869], [5.373, 6.189, 20.26], [8.687, 7.479, 18.655], [3.537, 1.138, 18.113], [8.724, 6.116, 20.226], [8.751, 7.86, 23.871], [8.534, 9.031, 19.942], [5.249, 10.301, 23.814], [6.8, 10.067, 19.64], [0.001, 7.541, 22.054], [10.341, 0.571, 17.932], [5.33, 0.953, 20.253], [8.748, 10.302, 23.818], [5.06, 8.079, 17.41], [8.751, 1.173, 22.343], [3.5, 9.009, 23.442], [0.063, 10.09, 19.715], [1.75, 7.862, 23.872], [5.202, 3.896, 19.066], [1.033, 8.464, 16.3], [7.002, 10.259, 21.858], [3.499, 7.535, 22.056], [6.987, 8.583, 18.003], [0.084, 8.149, 19.119], [7.475, 0.547, 17.982], [4.252, 2.895, 17.482], [10.499, 2.293, 22.051], [3.519, 10.497, 19.73], [5.451, 1.776, 16.052], [7.001, 7.535, 22.055], [8.747, 5.051, 23.815], [1.566, 7.433, 17.928], [8.911, 1.027, 20.17], [10.344, 5.968, 18.031], [5.25, 2.609, 23.868], [3.496, 5.008, 21.862], [10.31, 4.849, 19.7], [2.764, 4.141, 18.281], [6.997, 5.009, 21.86], [3.499, 2.286, 22.055], [5.248, 5.05, 23.818], [3.498, 3.757, 23.445], [8.751, 2.61, 23.871], [1.747, 1.174, 22.34], [3.557, 6.863, 18.267], [5.25, 7.86, 23.869], [7.0, 3.757, 23.443], [1.75, 5.052, 23.825], [4.329, 9.572, 14.486], [1.593, 5.961, 16.184], [0.087, 3.458, 15.111], [1.252, 4.034, 16.753], [9.349, 8.873, 14.435], [5.466, 6.654, 15.998], [0.008, 5.64, 13.863], [5.04, 0.892, 13.226], [3.974, 2.53, 14.305], [10.239, 7.167, 15.324], [8.282, 5.861, 15.195], [4.973, 9.107, 19.283], [9.005, 8.0, 16.728], [4.741, 4.24, 15.942], [7.865, 9.698, 16.28], [6.156, 9.249, 15.563], [2.57, 2.594, 16.241], [3.909, 5.914, 14.392], [8.483, 4.445, 13.459], [3.765, 9.212, 16.517], [2.016, 0.137, 16.698], [7.262, 5.84, 18.077]]}, "structure_after_r2SCAN": {"cell_angstrom": [10.5, 10.5, 29.0], "elements": "Si O Si Si Si O O O O Si O O Si O O O O O Si O O Si O O Si Si O Si O Si O O O O Si O O Si O Si O O O Si Si O Si Si Si O Si O O O Si O O O O O O O O Si O O O O O Si O O O Hf Hf Hf Hf Hf Hf O Hf O Hf O O O O O Hf Hf O O O O Hf O O O Hf O O O O O Hf O O O O Hf Hf Hf Hf O O O O O O O O Hf O Hf O O O Hf O O O O Hf O O O O Hf O Hf O O Hf O Zr O O Zr O O O O Eu Zr O O O O Zr O O Eu Eu O Eu O", "tags": "1111011000111011111000110010011000100100011110010011110001100100001101111212212111112121222112222111121212112122121122111121122111221122222212221111111111111111111111", "positions_angstrom": [[0.433, 6.991, 11.041], [9.606, 9.944, 11.926], [9.265, 8.601, 12.75], [2.649, 7.886, 9.259], [8.864, 7.868, 6.287], [7.339, 0.477, 11.807], [4.503, 4.144, 12.807], [5.533, 2.681, 6.624], [7.373, 4.471, 5.984], [2.384, 2.802, 8.84], [5.583, 8.931, 12.336], [9.234, 3.902, 10.205], [5.516, 4.801, 11.716], [10.433, 10.126, 8.515], [3.316, 9.364, 9.326], [8.938, 1.195, 9.817], [9.691, 7.398, 10.133], [3.16, 1.581, 9.59], [8.097, 7.611, 9.414], [9.747, 3.645, 5.335], [7.304, 3.575, 8.428], [9.928, 2.061, 5.715], [6.946, 4.103, 11.777], [1.885, 7.618, 10.676], [4.35, 5.27, 8.744], [6.373, 3.944, 7.134], [5.648, 6.345, 12.341], [0.784, 9.171, 7.503], [3.167, 4.187, 8.625], [0.632, 3.793, 13.693], [0.063, 3.141, 12.273], [6.188, 0.344, 5.605], [8.029, 0.079, 7.451], [1.421, 7.861, 8.188], [0.208, 3.891, 10.791], [2.064, 2.247, 7.376], [4.922, 0.519, 7.958], [6.775, 1.683, 15.737], [10.311, 8.581, 6.366], [8.949, 4.845, 6.117], [3.718, 6.763, 8.823], [0.734, 5.388, 11.09], [0.034, 7.546, 12.595], [8.464, 4.584, 8.957], [4.092, 0.284, 9.31], [1.906, 10.106, 6.819], [2.13, 1.106, 6.243], [8.523, -0.034, 10.795], [5.07, 1.144, 6.458], [5.334, 5.141, 7.475], [5.8, 0.029, 11.927], [7.905, 7.807, 12.38], [8.171, 9.279, 9.824], [7.849, 5.944, 9.444], [7.746, 10.481, 5.845], [3.649, 1.097, 5.659], [9.071, 6.394, 5.612], [4.998, 4.913, 10.19], [6.693, 2.879, 14.612], [9.815, 1.931, 7.344], [0.899, 1.515, 5.244], [5.124, 0.301, 10.528], [9.45, 4.824, 7.674], [9.256, 0.728, 8.283], [8.181, 7.773, 7.772], [7.981, 8.925, 5.405], [2.202, 3.803, 13.812], [7.339, 2.608, 17.014], [8.751, 1.072, 5.128], [6.41, 7.634, 11.737], [6.513, 7.684, 10.16], [1.145, 3.072, 9.816], [1.967, 8.768, 18.471], [6.847, 8.385, 23.19], [6.538, 4.602, 16.006], [8.597, 5.801, 22.091], [5.094, 0.549, 22.088], [3.445, 4.872, 19.423], [5.095, 5.798, 22.092], [3.349, 7.642, 13.715], [6.712, 4.226, 19.51], [7.864, 0.574, 15.326], [8.733, 1.456, 18.233], [2.803, 0.092, 14.469], [1.594, 9.68, 23.559], [-0.068, 2.706, 18.112], [-0.15, 4.392, 21.611], [1.531, 5.414, 19.927], [-0.154, 8.387, 23.19], [1.595, 5.799, 22.095], [10.342, 9.641, 21.606], [1.492, 0.209, 20.056], [8.381, 3.054, 19.52], [3.344, 9.636, 21.604], [-0.154, 3.135, 23.192], [6.847, 1.662, 21.8], [1.593, 1.986, 23.616], [5.243, 5.627, 20.023], [8.532, 6.883, 18.388], [3.296, 0.628, 17.956], [8.597, 5.533, 19.969], [8.597, 7.236, 23.618], [8.391, 8.429, 19.692], [5.095, 9.677, 23.561], [6.655, 9.479, 19.416], [-0.153, 6.918, 21.8], [10.102, -0.038, 17.695], [5.174, 0.349, 20.019], [8.594, 9.678, 23.565], [4.916, 7.619, 17.168], [8.597, 0.55, 22.09], [3.346, 8.385, 23.189], [-0.118, 9.492, 19.464], [1.595, 7.239, 23.619], [5.006, 3.356, 18.881], [0.922, 7.988, 16.036], [6.848, 9.635, 21.605], [3.345, 6.911, 21.803], [6.867, 8.013, 17.775], [-0.095, 7.58, 18.787], [7.288, 0.006, 17.802], [4.01, 2.378, 17.343], [10.345, 1.669, 21.797], [3.346, 9.913, 19.49], [5.238, 1.226, 16.037], [6.846, 6.912, 21.801], [8.592, 4.427, 23.562], [1.431, 6.902, 17.662], [8.75, 0.427, 19.948], [10.321, 5.301, 17.822], [5.096, 1.985, 23.614], [3.342, 4.384, 21.609], [10.155, 4.234, 19.497], [2.544, 3.663, 18.123], [6.843, 4.386, 21.606], [3.345, 1.662, 21.801], [5.094, 4.427, 23.564], [3.344, 3.134, 23.192], [8.597, 1.986, 23.618], [1.593, 0.551, 22.087], [3.41, 6.358, 18.023], [5.096, 7.236, 23.615], [6.846, 3.133, 23.19], [1.595, 4.428, 23.571], [4.236, 9.235, 14.278], [1.494, 5.521, 15.937], [-0.074, 3.004, 14.942], [1.036, 3.594, 16.613], [9.213, 8.712, 14.376], [5.295, 6.167, 15.836], [-0.155, 5.21, 13.718], [5.077, 0.631, 13.209], [3.87, 2.229, 14.154], [10.153, 6.858, 14.952], [7.947, 5.267, 14.855], [4.823, 8.551, 19.037], [8.874, 7.345, 16.442], [4.54, 3.742, 15.873], [7.76, 9.178, 16.092], [6.036, 8.762, 15.384], [2.358, 2.143, 16.09], [3.593, 5.614, 14.353], [8.299, 3.723, 13.302], [3.627, 8.748, 16.276], [1.814, -0.301, 16.439], [7.136, 5.263, 17.842]]}, "run_times": ["melt and quench of 2 cells with the learned potential PET-MAD, 64 runs (166 atoms): 3,130 to 5,239 s each on 4 vCPUs (AMD EPYC, Intel Xeon).", "r²SCAN relaxation in VASP, 128 runs (166 atoms): 823 to 12,157 s each on 16 vCPUs (AMD EPYC, Intel Xeon).", "HSE06 single point in VASP, 4 runs (166 atoms): 1,653 to 2,322 s each on 16 vCPUs (AMD EPYC, Intel Xeon)."]}